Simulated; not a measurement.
{"formula": "TiSnNbO6", "space_group": "P-31c", "property": "plasma frequency and Fermi velocity", "method": {"name": "r²SCAN+U (U = 1.4 eV on Ti)", "program": "The DFT code and BoltzTraP2 26.3.1", "known_error": "In our tests on 28 metals, its plasma frequencies missed the measured ones by 13% in the median and were mostly too high, most of all in the magnets Fe and FeSn, at 1.7 and 2.6 times the measured."}, "notes": ["BoltzTraP2 interpolated the bands from 330 irreducible k-points. The sums over the Fermi surface are at 300 K, without spin–orbit coupling. The plasma frequency is Drude's, unscreened. All electrons are taken to have one mean free path λ, which isn't calculated. Correlations that make electrons heavier are left out."], "caution": "The crystal's structure or ground state is in some doubt; see the notes after the results.", "structure": {"cell": {"a": 5.108, "c": 9.145}, "sites": [["Ti", "2c", "1/3", "2/3", 0.25], ["Sn", "2b", 0, 0, 0], ["Nb", "2d", "2/3", "1/3", 0.25], ["O", "12i", 0.0031, 0.3475, 0.1313]], "relaxed_in": "r²SCAN+U (U = 1.4 eV on Ti)", "starting_structure": "a calculated one from the Alexandria database"}, "values": {"plasma_frequency_eV": 2.65, "rms_fermi_velocity_1e5_m_per_s": 3.89, "resistivity_times_mean_free_path_1e-16_ohm_m2": 27.8, "lowest_plasma_frequency_eV": 2.45, "highest_plasma_frequency_eV": 2.75, "resistivity_times_mean_free_path_along_best_axis_1e-16_ohm_m2": 25.0, "resistivity_times_mean_free_path_along_worst_axis_1e-16_ohm_m2": 35.8}, "ground_state": {"method": "r²SCAN+U", "program": "dft", "energy_above_hull_meV_per_atom": 108, "magnetic_order": "none"}, "notes_on_the_results": {"notes": ["The plasma frequency is 2.75 eV in the ab plane and 2.45 along c, with a root mean square of 2.65. On their own k-mesh, these sums have 0.20 states per eV and atom at the Fermi level.", "The resistivity times λ is 25.0 × 10⁻¹⁶ Ω m² in the ab plane and 35.8 along c, with a harmonic mean of 27.8.", "The remaining notes are on the crystal's structure and ground state.", "The crystal comes out as a metal with its U, which suits insulators: a U favours moments, and an order of charges or orbitals that would open a gap can be missed."]}, "run_times": {"this_property": ["r²SCAN+U single point with band energies, 5 runs (18 atoms, 600 k-points): from 11 s (bands at 50 k-points) to 25 s (bands at 320 k-points) on 16 vCPUs (AMD EPYC), summing to 95 s.", "BoltzTraP2, band interpolation and Boltzmann transport, 3 runs (18 atoms, 4 bands): from 3 s (50 irreducible k-points) to 3 s (330 irreducible k-points) on 4 vCPUs (AMD EPYC), summing to 9 s.", "Together these used 26 vCPU-minutes."]}}